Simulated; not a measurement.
{"material": "amorphous SiO₂/largely crystalline HfO₂ with an oxide layer of 50% Rb and 50% Sr, at 10.9×10¹⁴ cations/cm²", "family": "thinner and thicker dipole layers between amorphous silica and largely crystalline hafnia", "design": {"dopant": "Rb", "codopant": "Sr", "share": 50, "cations": 12}, "added_cations_1e14_per_cm2": {"Rb": 5.44, "Sr": 5.44}, "method": "Learned potentials made this structure. NEP89 quenched the two films, and PET-MAD relaxed them, and then, with every mass set to 25 u, melted the middle of the stack at 5000 K, held it at 3200 K for 4.5 ps, cooled it to 1400 K in 9 ps and then to 100 K, and relaxed it. r²SCAN at 500 eV (PAW, Γ point, dipole correction) then relaxed it for up to 12 steps, towards 0.12 eV/Å. Atoms tagged 0 stayed where the potentials put them, and those tagged 2 moved as one body. The undoped stacks' and crystalline oxides' values were calculated beforehand in the DFT code, with the same PAW files. A threshold shift is the vacuum step of a blank, which is the same stack with a layer of HfO₂, less this stack's. The blank's layer has as many cations as this one. What HSE06 adds to the blank is taken from a blank with eight. No cell was tested for whether bonds still join the silica to the hafnia.", "check_against_measurements": "At this dose the method failed its check. With La, Al and Y, mean shifts from the blank were 0.37 V off, where predicting no shift gives 0.29, though the three came out in the measured order. From the stack with no layer, which wasn't the check's zero, they were 0.20 V off. The measured values were interpolated or scaled from other doses, and the other elements and quantities are unchecked at this one. No measured shift was compared for Rb. Measured with Sr alone, in other stacks: the most negative of five caps of unknown dose (Kirsch et al., Applied Physics Letters, 2008), whose shifts were 0.25 to 0.6 V in size (Sivasubramani et al., VLSI Symposium 2007).", "limits": "There is no silicon channel, gate metal or fixed charge, and the layer was put at the interface by hand. The potentials have no explicit long-range electrostatics. PET-MAD's energies favour large dipoles more than r²SCAN's do, so it probably exaggerates differences between layers. The slab's free faces can set its gap. The melt's height is fixed by an assumed volume for each oxide, which the added thickness mostly repeats.", "note": "This is one small glass. Its step scatters from glass to glass by 0.6 to 1.2 V, depending on the layer, so only the mean of many is a prediction. A state's shares are as the DFT code divides it among the atoms, and another division would give other shares.", "zero_of_the_shifts": "The blank only adds HfO₂ to HfO₂, which should shift nothing, yet its vacuum step lies 0.41 ± 0.05 V from that of the stack with no layer, for an unknown cause. So the zero of these shifts is unsure by about that much, and those from the blank were mostly more negative than the measured ones.", "threshold_shift_of_all_cells_V": {"mean": -2.36, "standard_error": 0.113, "cells": 120, "mean_from_the_stack_with_no_layer": -1.944}, "r2SCAN": {"vacuum_step_hafnia_less_silica_eV": 0.934, "slab_gap_eV": 2.828, "highest_filled_state_shares": {"O": 0.96, "Si": 0.0, "Hf": 0.04, "Sr": 0.0, "Rb": 0.0}, "lowest_empty_state_shares": {"O": 0.59, "Si": 0.15, "Hf": 0.01, "Sr": 0.07, "Rb": 0.18}, "threshold_shift_V": -2.744, "largest_force_left_eV_per_angstrom": 0.138, "dopants": {"Rb": {"effective_coordination_number": 5.37, "oxygen_bond_angstrom": 2.915, "share_of_its_oxygens_on_Si": 0.58, "share_of_its_oxygens_on_Hf": 0.5}, "Sr": {"effective_coordination_number": 5.47, "oxygen_bond_angstrom": 2.539, "share_of_its_oxygens_on_Si": 0.43, "share_of_its_oxygens_on_Hf": 0.6}}, "Si_O_Si_bridges": 43, "oxygens_on_one_Si": 11, "O_O_bonds": 0}, "structure_from_the_learned_potentials": {"cell_angstrom": [10.5, 10.5, 31.0], "elements": "O Si Si Si O O O Si O O O Si Si O Si O Si Si Si O Si O O Si O O O Si Si O O O O O Si O O Si O O Si O O O O Si O O Si O O O O Si O Si O O O Si Si O O Si O O O O O O O O Hf O O Hf O O O O Hf O O Hf Hf O Hf O O O Hf O Hf O O O O O Hf O Hf O O O Hf O O Hf O O Hf Hf O O Hf O O O O Hf Hf O O O O Hf O Hf O O Hf O O O Hf O O O Hf O Hf O O Hf Sr Sr O Sr Sr O O O Sr Rb O Rb O Rb Rb O O Rb O Sr Rb", "tags": "111000111110010001101110010110011100010110000011001010110000011100100001212122111212211222111112212121112212111121222211221111222212112222221121111111111111111111111", "positions_angstrom": [[1.75, 10.21, 13.327], [3.677, 4.741, 11.366], [6.821, 6.901, 9.232], [1.159, 3.825, 6.148], [6.919, 7.622, 6.164], [6.469, 1.469, 6.385], [9.965, 4.446, 10.175], [8.268, 4.414, 10.792], [7.482, 1.739, 13.79], [8.089, 0.956, 11.424], [4.039, 8.772, 11.306], [8.874, 3.632, 6.474], [10.361, 4.846, 8.649], [1.852, 10.21, 19.545], [3.841, 4.795, 5.952], [1.033, 4.197, 7.735], [7.846, 0.888, 7.063], [8.193, 1.572, 9.913], [4.193, 10.177, 10.334], [4.77, 3.497, 5.553], [6.101, 5.369, 13.049], [10.104, 1.282, 13.087], [5.413, 1.159, 16.446], [8.081, 8.376, 7.048], [1.217, 0.791, 8.385], [7.352, 5.124, 12.036], [1.856, 8.238, 7.566], [2.596, 9.015, 18.63], [0.243, 0.1, 9.492], [8.982, 2.022, 6.767], [10.392, 9.069, 9.018], [3.959, 6.253, 10.808], [6.231, 7.628, 10.554], [6.363, 5.02, 14.57], [2.26, 1.358, 7.282], [3.602, 4.779, 7.551], [3.718, 9.927, 8.775], [8.61, 1.931, 12.69], [2.317, 4.683, 5.36], [7.667, 3.09, 9.986], [3.025, 0.705, 12.811], [7.567, 8.204, 8.607], [1.594, 2.268, 6.133], [10.159, 4.002, 5.522], [4.715, 6.122, 5.63], [6.066, 3.047, 6.436], [2.18, 4.715, 11.854], [5.644, 0.214, 10.531], [0.318, 7.854, 8.041], [0.245, 6.421, 8.815], [0.585, 10.338, 11.067], [8.157, 9.908, 6.506], [2.583, 2.189, 13.186], [4.162, 3.597, 8.494], [9.824, 1.456, 9.679], [4.899, 7.408, 11.394], [7.372, 3.883, 5.912], [3.384, 2.216, 8.094], [7.768, 0.681, 8.648], [3.17, 9.232, 7.399], [5.41, 7.195, 6.64], [3.928, 3.777, 10.071], [7.733, 5.665, 9.707], [0.212, 10.268, 12.709], [5.585, 6.609, 8.155], [2.811, 0.039, 6.506], [3.101, 0.621, 11.148], [9.612, 7.793, 6.92], [8.996, 4.578, 7.796], [4.389, 8.449, 6.708], [5.712, 3.369, 8.008], [5.492, 6.954, 12.869], [4.235, 0.015, 25.212], [4.297, 9.167, 21.617], [5.708, 0.016, 23.827], [2.73, 0.001, 21.498], [2.943, 8.773, 25.584], [8.228, 7.015, 23.632], [6.525, 1.012, 19.415], [6.823, 8.847, 22.021], [0.69, 6.52, 18.069], [8.231, 3.516, 23.634], [6.028, 9.102, 19.639], [4.235, 3.516, 25.214], [6.82, 5.269, 24.118], [4.221, 1.219, 21.03], [8.053, 8.23, 18.789], [5.703, 7.017, 23.824], [0.136, 1.766, 25.635], [0.136, 8.767, 25.637], [1.616, 3.536, 17.579], [0.691, 6.76, 19.968], [7.94, 2.341, 20.186], [6.884, 1.688, 21.91], [1.496, 5.048, 21.918], [2.982, 0.017, 23.626], [5.383, 8.765, 25.64], [1.55, 8.756, 21.975], [9.487, 3.516, 25.215], [2.993, 3.166, 16.23], [1.569, 5.27, 24.113], [9.239, 4.06, 20.817], [2.286, 5.26, 18.321], [3.214, 7.896, 19.61], [1.573, 1.768, 24.111], [0.451, 7.019, 23.822], [6.555, 5.618, 21.958], [6.823, 1.766, 24.12], [8.914, 2.033, 18.433], [6.861, 3.938, 19.72], [5.755, 10.404, 17.88], [5.482, 7.509, 20.983], [5.707, 3.517, 23.828], [4.058, 6.106, 21.172], [1.572, 8.768, 24.11], [0.456, 0.018, 23.821], [0.134, 5.268, 25.637], [5.381, 5.267, 25.64], [9.354, 9.761, 19.132], [7.866, 5.549, 20.567], [9.485, 7.017, 25.214], [8.233, 0.01, 23.634], [1.18, 2.842, 19.527], [9.777, 1.489, 20.895], [9.18, 6.987, 17.708], [5.863, 0.046, 21.203], [2.98, 3.518, 23.63], [9.49, 0.014, 25.214], [8.194, 5.269, 25.588], [8.196, 1.768, 25.589], [0.003, 0.967, 19.0], [2.94, 5.272, 25.584], [6.54, 6.656, 19.359], [8.66, 7.388, 20.535], [6.821, 8.767, 24.118], [2.976, 7.026, 23.628], [0.455, 3.519, 23.822], [2.944, 1.769, 25.583], [4.232, 7.018, 25.213], [5.384, 1.766, 25.64], [2.213, 6.903, 21.233], [1.652, 1.702, 22.026], [8.194, 8.766, 25.59], [0.528, 3.297, 21.338], [1.123, 2.701, 11.189], [4.705, 3.73, 21.476], [0.218, 4.759, 16.877], [5.1, 2.704, 14.602], [6.438, 10.096, 12.614], [4.352, 0.313, 13.625], [7.095, 9.15, 17.135], [4.832, 4.426, 12.498], [9.473, 9.306, 21.733], [4.599, 6.161, 17.436], [9.745, 9.116, 13.163], [8.389, 7.393, 15.032], [1.597, 8.284, 17.551], [1.036, 4.101, 14.276], [1.223, 7.351, 11.452], [3.791, 9.752, 17.777], [0.909, 1.475, 17.247], [7.978, 4.256, 17.031], [9.054, 3.375, 12.101], [2.87, 0.715, 15.981], [8.869, 0.58, 15.966]]}, "structure_after_r2SCAN": {"cell_angstrom": [10.5, 10.5, 31.0], "elements": "O Si Si Si O O O Si O O O Si Si O Si O Si Si Si O Si O O Si O O O Si Si O O O O O Si O O Si O O Si O O O O Si O O Si O O O O Si O Si O O O Si Si O O Si O O O O O O O O Hf O O Hf O O O O Hf O O Hf Hf O Hf O O O Hf O Hf O O O O O Hf O Hf O O O Hf O O Hf O O Hf Hf O O Hf O O O O Hf Hf O O O O Hf O Hf O O Hf O O O Hf O O O Hf O Hf O O Hf Sr Sr O Sr Sr O O O Sr Rb O Rb O Rb Rb O O Rb O Sr Rb", "tags": "111000111110010001101110010110011100010110000011001010110000011100100001212122111212211222111112212121112212111121222211221111222212112222221121111111111111111111111", "positions_angstrom": [[1.911, 10.335, 13.289], [3.637, 4.791, 11.302], [6.814, 6.905, 9.242], [1.159, 3.825, 6.148], [6.919, 7.622, 6.164], [6.469, 1.469, 6.385], [9.923, 4.472, 10.167], [8.232, 4.388, 10.786], [7.676, 1.652, 13.874], [8.075, 0.956, 11.447], [4.059, 8.791, 11.319], [8.874, 3.632, 6.474], [10.361, 4.846, 8.649], [2.339, 9.559, 19.293], [3.841, 4.795, 5.952], [1.033, 4.197, 7.735], [7.846, 0.888, 7.063], [8.182, 1.548, 9.932], [4.241, 10.183, 10.326], [4.77, 3.497, 5.553], [6.033, 5.318, 13.032], [10.198, 1.273, 12.973], [5.918, 0.408, 16.187], [8.081, 8.376, 7.048], [1.217, 0.791, 8.385], [7.287, 5.083, 12.011], [1.856, 8.238, 7.566], [3.023, 8.35, 18.37], [0.274, 0.099, 9.505], [8.982, 2.022, 6.767], [10.392, 9.069, 9.018], [3.995, 6.28, 10.72], [6.252, 7.64, 10.569], [6.313, 4.939, 14.539], [2.26, 1.358, 7.282], [3.602, 4.779, 7.551], [3.718, 9.927, 8.775], [8.69, 1.902, 12.693], [2.317, 4.683, 5.36], [7.656, 3.068, 9.959], [3.107, 0.901, 12.718], [7.567, 8.204, 8.607], [1.594, 2.268, 6.133], [10.159, 4.002, 5.522], [4.715, 6.122, 5.63], [6.066, 3.047, 6.436], [2.126, 4.858, 11.741], [5.72, 0.148, 10.507], [0.318, 7.854, 8.041], [0.245, 6.421, 8.815], [0.704, 10.305, 11.036], [8.157, 9.908, 6.506], [2.598, 2.374, 12.958], [4.162, 3.597, 8.494], [9.818, 1.421, 9.717], [4.902, 7.416, 11.386], [7.372, 3.883, 5.912], [3.384, 2.216, 8.094], [7.768, 0.681, 8.648], [3.17, 9.232, 7.399], [5.41, 7.195, 6.64], [3.915, 3.785, 10.052], [7.711, 5.658, 9.703], [0.382, 10.286, 12.68], [5.585, 6.609, 8.155], [2.811, 0.039, 6.506], [3.184, 0.685, 11.07], [9.612, 7.793, 6.92], [8.996, 4.578, 7.796], [4.389, 8.449, 6.708], [5.712, 3.369, 8.008], [5.451, 6.923, 12.861], [4.779, -0.714, 24.964], [4.829, 8.412, 21.356], [6.251, -0.713, 23.579], [3.258, -0.739, 21.262], [3.486, 8.044, 25.336], [8.771, 6.285, 23.385], [7.064, 0.298, 19.165], [7.382, 8.136, 21.766], [1.192, 5.833, 17.767], [8.774, 2.786, 23.386], [6.524, 8.36, 19.388], [4.779, 2.787, 24.967], [7.363, 4.539, 23.871], [4.742, 0.474, 20.757], [8.585, 7.525, 18.553], [6.246, 6.288, 23.577], [0.68, 1.036, 25.387], [0.679, 8.038, 25.39], [2.036, 2.835, 17.336], [1.256, 5.818, 19.662], [8.468, 1.65, 19.982], [7.397, 0.964, 21.664], [2.062, 4.32, 21.691], [3.526, -0.712, 23.378], [5.927, 8.035, 25.392], [2.062, 8.025, 21.705], [10.031, 2.786, 24.967], [3.454, 2.378, 16.044], [2.112, 4.541, 23.865], [9.781, 3.337, 20.627], [2.85, 4.677, 17.62], [3.569, 7.199, 19.334], [2.116, 1.038, 23.864], [0.995, 6.29, 23.574], [7.104, 4.923, 21.708], [7.366, 1.037, 23.872], [9.429, 1.385, 18.224], [7.421, 3.257, 19.5], [6.246, 9.69, 17.667], [6.071, 6.775, 20.803], [6.251, 2.788, 23.58], [4.587, 5.411, 20.859], [2.115, 8.039, 23.862], [1.0, -0.712, 23.573], [0.677, 4.538, 25.39], [5.924, 4.538, 25.393], [9.857, 9.091, 18.874], [8.458, 4.848, 20.356], [10.029, 6.287, 24.967], [8.777, -0.719, 23.386], [1.739, 2.24, 19.291], [10.309, 0.783, 20.665], [9.689, 6.365, 17.382], [6.385, -0.678, 20.95], [3.524, 2.789, 23.383], [10.034, -0.716, 24.966], [8.737, 4.539, 25.34], [8.74, 1.039, 25.342], [0.498, 0.277, 18.78], [3.484, 4.543, 25.336], [7.141, 5.95, 19.14], [9.272, 6.689, 20.257], [7.364, 8.037, 23.87], [3.519, 6.296, 23.381], [0.998, 2.789, 23.574], [3.487, 1.04, 25.335], [4.776, 6.289, 24.965], [5.927, 1.037, 25.393], [2.738, 6.17, 20.979], [2.187, 0.967, 21.766], [8.737, 8.036, 25.343], [1.075, 2.591, 21.131], [1.004, 2.828, 11.295], [5.225, 3.01, 21.255], [0.592, 4.036, 16.699], [5.492, 2.397, 14.866], [6.475, 10.07, 12.66], [4.447, 0.497, 13.51], [7.573, 8.451, 16.894], [4.736, 4.454, 12.469], [10.005, 8.634, 21.5], [5.162, 5.942, 17.251], [9.995, 9.081, 13.156], [8.718, 6.931, 14.845], [2.015, 7.682, 17.262], [2.509, 4.604, 14.516], [1.118, 7.356, 11.427], [4.281, 9.02, 17.546], [1.353, 0.792, 17.015], [8.45, 3.653, 16.846], [9.026, 3.365, 12.077], [3.278, -0.017, 15.804], [9.26, 0.088, 15.785]]}, "run_times": ["melt and quench of 2 cells with the learned potential PET-MAD, 64 runs (165 atoms): 2,137 to 5,387 s each on 4 vCPUs (AMD EPYC, Intel Xeon).", "r²SCAN relaxation, 121 runs (165 atoms): 129 to 1,321 s each on 16 vCPUs (AMD EPYC, Intel Xeon).", "HSE06 single point, 4 runs (165 atoms): 450 to 978 s each on 16 vCPUs (AMD EPYC, Intel Xeon)."]}